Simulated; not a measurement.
{"material": "amorphous SiO₂/largely crystalline HfO₂ with an oxide layer of 50% Mo and 50% Pr", "family": "dipole layers between amorphous silica and largely crystalline hafnia", "design": {"dopant": "Pr", "codopant": "Mo", "share": 50}, "added_cations_1e14_per_cm2": {"Mo": 3.63, "Pr": 3.63}, "method": "Learned potentials made this structure. NEP89 quenched the two films, and PET-MAD relaxed them, and then, with every mass set to 25 u, melted the middle of the stack at 5000 K, held it at 3200 K for 4.5 ps, cooled it to 1400 K in 9 ps and then to 100 K, and relaxed it. r²SCAN in our DFT code at 500 eV (PAW, Γ point, dipole correction) then relaxed it for up to 12 steps, towards 0.12 eV/Å. Atoms tagged 0 stayed where the potentials put them, and those tagged 2 moved as one body. The undoped stacks' and crystalline oxides' values were calculated beforehand in our DFT code, with the same PAW files. A threshold shift is the vacuum step of a blank, which is the same stack with a layer of HfO₂, less this stack's. The learned potential is poor for open 4f shells, so it melted La in place of Pr, and only the DFT relaxation tells the two apart. There Pr is trivalent, with its 4f electrons held in the core, so their levels are left out of the gap.", "check_against_measurements": "This method missed its check: for six elements, differences between mean shifts were 0.32 V off, where 0.25 was allowed and predicting no change gives 0.44. That supports a large change's direction, and not its size. The other quantities are unchecked. No measured shift was compared for Mo. No measured shift was compared for Pr.", "limits": "There is no silicon channel, gate metal or fixed charge, and the layer was put at the interface by hand. The potentials have no explicit long-range electrostatics. PET-MAD's energies favour large dipoles more than r²SCAN's do, so it probably exaggerates differences between layers. The slab's free faces can set its gap. The melt's height is fixed by an assumed volume for each oxide, which the added thickness mostly repeats.", "note": "This is one small glass. Its step scatters from glass to glass by 0.6 to 1.2 V, depending on the layer, so only the mean of many is a prediction. A state's shares are as our DFT code divides it among the atoms, and another division would give other shares.", "caution": "Some of these results are doubtful; see the notes after them.", "zero_of_the_shifts": "The blank only adds HfO₂ to HfO₂, which should shift nothing, yet its vacuum step lies 0.26 ± 0.05 V from that of the stack with no layer, for an unknown cause. So the zero of these shifts is unsure by about that much, and those from the blank were mostly more negative than the measured ones.", "threshold_shift_of_all_cells_V": {"mean": -0.447, "standard_error": 0.077, "cells": 127, "mean_from_the_stack_with_no_layer": -0.185}, "r2SCAN": {"vacuum_step_hafnia_less_silica_eV": -0.269, "slab_gap_eV": 2.772, "highest_filled_state_shares": {"Si": 0.0, "O": 0.95, "Hf": 0.05, "Pr": 0.0, "Mo": 0.0}, "lowest_empty_state_shares": {"Si": 0.01, "O": 0.39, "Hf": 0.01, "Pr": 0.02, "Mo": 0.57}, "threshold_shift_V": -1.813, "largest_force_left_eV_per_angstrom": 0.088, "dopants": {"Mo": {"effective_coordination_number": 3.89, "oxygen_bond_angstrom": 1.772, "share_of_its_oxygens_on_Si": 0.24, "share_of_its_oxygens_on_Hf": 0.18}, "Pr": {"effective_coordination_number": 6.19, "oxygen_bond_angstrom": 2.453, "share_of_its_oxygens_on_Si": 0.19, "share_of_its_oxygens_on_Hf": 0.43}}, "Si_O_Si_bridges": 45, "oxygens_on_one_Si": 6, "O_O_bonds": 0}, "structure_from_the_learned_potentials": {"cell_angstrom": [10.5, 10.5, 30.0], "elements": "Si Si Si O O Si O Si O O O O O Si O Si O Si O O O Si O O Si O O O O O Si Si Si O Si Si O Si O O O O Si O Si O O O O O Si Si O O O Si Si O O O Si O O Si O O O O O O O O Hf O O O Hf O O O O O O O O O O O Hf Hf O O O O Hf O Hf Hf Hf Hf Hf O O O O Hf O Hf O Hf Hf O O O O Hf O O Hf O Hf Hf Hf O O Hf Hf O Hf Hf O O O O Hf O O O O O O O O O O Pr O O Pr Pr O O O O O O Mo O O O Mo Pr O O O Mo O Mo O O", "tags": "10000010011110101010001000001111110011000001101000111111111011110110100012221221221222211111122111212121121212221121112221122111221221211122122111111111111111111111111111", "positions_angstrom": [[4.315, 6.446, 11.781], [4.351, 6.326, 8.749], [2.448, 8.462, 7.9], [2.838, 4.144, 6.06], [7.627, 9.33, 5.202], [5.653, 1.527, 7.649], [4.875, 0.98, 8.94], [7.677, 0.293, 5.897], [6.146, 0.677, 6.33], [1.362, 4.381, 11.949], [8.352, 7.288, 12.196], [3.788, 6.648, 10.249], [2.662, 9.013, 12.328], [7.079, 5.138, 6.002], [7.261, 9.305, 10.869], [1.261, 4.443, 6.31], [2.74, 3.779, 9.905], [0.442, 7.311, 6.251], [3.159, 0.425, 10.71], [1.574, 8.473, 6.516], [0.241, 3.421, 5.509], [9.214, 2.897, 5.825], [9.29, 4.827, 11.613], [8.537, 1.519, 5.166], [8.112, 7.9, 5.832], [5.745, 7.101, 8.591], [7.882, 7.853, 7.453], [10.353, 6.924, 7.701], [0.214, 3.085, 9.94], [9.313, 10.393, 11.914], [10.492, 7.759, 9.137], [8.685, 10.033, 10.459], [9.008, 6.326, 11.065], [10.41, 6.724, 10.373], [7.291, 6.694, 8.442], [4.309, 4.074, 6.738], [5.762, 7.184, 11.843], [6.997, 8.211, 12.066], [3.362, 9.729, 8.248], [4.557, 2.524, 7.051], [8.149, 4.062, 5.441], [8.451, 0.153, 7.314], [8.473, 1.536, 8.183], [9.455, 8.95, 9.535], [3.306, 0.618, 9.121], [7.405, 5.312, 7.594], [1.434, 8.444, 9.157], [3.285, 7.091, 7.814], [7.002, 2.208, 8.253], [9.685, 7.836, 5.398], [2.699, 0.131, 12.233], [10.435, 3.695, 11.396], [7.929, 6.384, 9.864], [3.471, 6.702, 13.132], [9.915, 2.53, 12.371], [10.196, 0.971, 12.725], [3.29, 2.265, 13.961], [8.742, 0.968, 9.688], [1.206, 0.71, 12.351], [4.376, 4.826, 8.173], [2.939, 3.954, 11.486], [4.276, 4.805, 11.797], [3.18, 2.664, 12.366], [1.529, 3.218, 8.978], [0.984, 4.418, 7.929], [2.149, 1.723, 8.575], [3.492, 0.654, 13.577], [9.368, 2.627, 7.423], [8.945, 3.969, 14.635], [7.318, 6.586, 5.268], [1.026, 5.926, 5.672], [5.529, 4.662, 5.813], [3.996, 0.799, 19.324], [3.808, 6.353, 23.012], [6.296, 1.107, 24.771], [3.808, 9.852, 23.013], [1.15, 2.826, 20.763], [6.338, 6.353, 22.814], [1.091, 6.349, 22.835], [8.232, 6.415, 19.175], [6.295, 4.604, 24.768], [3.496, 1.099, 24.832], [2.96, 9.643, 19.473], [8.735, 8.101, 24.834], [1.05, 4.6, 24.791], [6.295, 8.109, 24.764], [9.065, 2.846, 23.019], [8.333, 9.567, 15.986], [9.183, 1.251, 19.487], [9.402, 8.04, 19.407], [7.933, 2.812, 19.131], [0.016, 8.234, 17.737], [7.692, 4.593, 20.872], [6.337, 9.86, 22.81], [2.347, 6.35, 24.414], [2.414, 4.399, 20.495], [6.687, 6.408, 20.696], [4.173, 8.156, 19.231], [10.183, 1.098, 23.314], [9.132, 4.571, 19.423], [7.588, 9.851, 24.399], [3.059, 6.724, 20.117], [1.092, 9.851, 22.833], [5.446, 6.315, 19.056], [5.202, 4.642, 21.173], [2.347, 2.848, 24.414], [0.068, 7.86, 21.012], [10.18, 4.598, 23.317], [7.791, 8.109, 20.942], [7.588, 6.351, 24.401], [2.347, 9.85, 24.415], [9.064, 9.849, 23.017], [9.102, 6.511, 15.503], [5.16, 2.958, 19.183], [6.34, 2.849, 22.811], [4.1, 4.803, 19.435], [2.379, 1.912, 19.578], [3.753, 1.369, 17.399], [7.588, 2.847, 24.4], [3.495, 8.1, 24.831], [4.926, 4.602, 23.295], [6.506, 2.846, 20.698], [1.305, 6.209, 20.795], [1.092, 2.844, 22.832], [3.811, 2.851, 23.015], [1.229, 6.789, 17.278], [6.732, 9.806, 20.702], [1.973, 6.752, 15.26], [4.925, 8.104, 23.293], [4.928, 1.102, 23.294], [0.97, 4.853, 16.6], [1.051, 8.102, 24.791], [8.734, 4.597, 24.832], [5.556, 9.793, 19.046], [10.181, 8.1, 23.316], [10.404, 4.592, 21.18], [10.348, 1.253, 21.101], [0.622, 7.075, 13.042], [1.052, 1.102, 24.791], [8.738, 1.097, 24.833], [5.701, 0.142, 15.802], [9.065, 6.35, 23.022], [3.494, 4.602, 24.829], [5.105, 1.095, 21.103], [3.716, 4.404, 17.462], [0.644, 4.9, 14.349], [6.42, 4.942, 15.835], [4.007, 8.63, 14.774], [4.292, 6.104, 15.832], [5.573, 2.55, 16.71], [0.008, 2.988, 19.086], [4.502, 2.949, 14.744], [6.087, 7.789, 16.122], [6.677, 9.028, 13.442], [7.824, 1.76, 16.124], [7.657, 1.118, 20.902], [8.235, 5.042, 15.83], [3.161, 7.312, 17.564], [10.116, 0.915, 17.417], [9.869, 0.865, 14.31], [9.084, 0.582, 15.961], [1.803, 2.71, 17.244], [1.917, 2.74, 14.729], [1.173, 9.252, 14.63], [8.515, 9.865, 19.252], [1.911, 8.003, 13.746], [8.792, 4.44, 17.375], [5.666, 9.104, 15.042], [0.352, 5.988, 19.017], [5.235, 8.112, 21.089]]}, "structure_after_r2SCAN": {"cell_angstrom": [10.5, 10.5, 30.0], "elements": "Si Si Si O O Si O Si O O O O O Si O Si O Si O O O Si O O Si O O O O O Si Si Si O Si Si O Si O O O O Si O Si O O O O O Si Si O O O Si Si O O O Si O O Si O O O O O O O O Hf O O O Hf O O O O O O O O O O O Hf Hf O O O O Hf O Hf Hf Hf Hf Hf O O O O Hf O Hf O Hf Hf O O O O Hf O O Hf O Hf Hf Hf O O Hf Hf O Hf Hf O O O O Hf O O O O O O O O O O Pr O O Pr Pr O O O O O O Mo O O O Mo Pr O O O Mo O Mo O O", "tags": "10000010011110101010001000001111110011000001101000111111111011110110100012221221221222211111122111212121121212221121112221122111221221211122122111111111111111111111111111", "positions_angstrom": [[4.406, 6.318, 11.759], [4.351, 6.326, 8.749], [2.448, 8.462, 7.9], [2.838, 4.144, 6.06], [7.627, 9.33, 5.202], [5.653, 1.527, 7.649], [4.88, 0.98, 8.943], [7.677, 0.293, 5.897], [6.146, 0.677, 6.33], [1.422, 4.316, 11.951], [8.434, 7.183, 12.182], [3.813, 6.61, 10.261], [2.78, 8.802, 12.35], [7.079, 5.138, 6.002], [7.283, 9.211, 10.878], [1.261, 4.443, 6.31], [2.757, 3.729, 9.891], [0.442, 7.311, 6.251], [3.191, 0.303, 10.712], [1.574, 8.473, 6.516], [0.241, 3.421, 5.509], [9.214, 2.897, 5.825], [9.328, 4.723, 11.573], [8.537, 1.519, 5.166], [8.112, 7.9, 5.832], [5.745, 7.101, 8.591], [7.882, 7.853, 7.453], [10.353, 6.924, 7.701], [0.236, 3.037, 9.931], [9.292, 10.36, 11.913], [10.508, 7.733, 9.149], [8.68, 9.992, 10.463], [9.062, 6.231, 11.037], [10.458, 6.663, 10.357], [7.291, 6.694, 8.442], [4.309, 4.074, 6.738], [5.855, 7.048, 11.793], [7.071, 8.086, 12.059], [3.362, 9.729, 8.248], [4.557, 2.524, 7.051], [8.149, 4.062, 5.441], [8.451, 0.153, 7.314], [8.473, 1.536, 8.183], [9.472, 8.919, 9.541], [3.317, 0.592, 9.141], [7.405, 5.312, 7.594], [1.445, 8.427, 9.16], [3.285, 7.091, 7.814], [7.002, 2.208, 8.253], [9.685, 7.836, 5.398], [2.748, -0.084, 12.227], [10.503, 3.616, 11.41], [7.975, 6.351, 9.836], [3.615, 6.494, 13.152], [10.067, 2.419, 12.382], [10.267, 0.845, 12.731], [3.357, 2.107, 13.934], [8.718, 0.929, 9.679], [1.239, 0.45, 12.321], [4.376, 4.826, 8.173], [2.995, 3.872, 11.472], [4.378, 4.682, 11.684], [3.21, 2.59, 12.365], [1.541, 3.19, 8.971], [0.984, 4.418, 7.929], [2.154, 1.686, 8.586], [3.556, 0.513, 13.517], [9.368, 2.627, 7.423], [9.179, 3.594, 14.686], [7.318, 6.586, 5.268], [1.026, 5.926, 5.672], [5.529, 4.662, 5.813], [4.261, 0.412, 19.289], [4.093, 5.912, 23.035], [6.58, 0.665, 24.794], [4.093, 9.411, 23.036], [1.413, 2.416, 20.784], [6.622, 5.912, 22.837], [1.375, 5.908, 22.858], [8.478, 6.001, 19.223], [6.579, 4.163, 24.791], [3.78, 0.658, 24.855], [3.223, 9.26, 19.482], [9.02, 7.659, 24.857], [1.334, 4.158, 24.814], [6.58, 7.668, 24.787], [9.349, 2.405, 23.043], [8.396, 9.346, 15.927], [9.449, 0.821, 19.52], [9.644, 7.621, 19.46], [8.223, 2.392, 19.171], [0.234, 7.853, 17.765], [7.957, 4.173, 20.899], [6.622, 9.418, 22.833], [2.632, 5.909, 24.438], [2.668, 4.0, 20.501], [6.949, 5.993, 20.721], [4.437, 7.766, 19.278], [10.467, 0.656, 23.337], [9.381, 4.159, 19.449], [7.873, 9.41, 24.422], [3.3, 6.332, 20.136], [1.376, 9.41, 22.857], [5.694, 5.902, 19.083], [5.463, 4.196, 21.182], [2.631, 2.407, 24.437], [0.319, 7.434, 21.052], [10.464, 4.156, 23.34], [8.047, 7.699, 20.973], [7.872, 5.909, 24.424], [2.631, 9.409, 24.438], [9.349, 9.407, 23.041], [9.32, 6.135, 15.462], [5.449, 2.555, 19.146], [6.624, 2.408, 22.835], [4.36, 4.394, 19.466], [2.665, 1.529, 19.605], [3.944, 1.012, 17.383], [7.872, 2.406, 24.424], [3.78, 7.659, 24.854], [5.211, 4.161, 23.318], [6.773, 2.418, 20.707], [1.56, 5.792, 20.827], [1.377, 2.403, 22.855], [4.095, 2.41, 23.039], [1.48, 6.443, 17.346], [6.995, 9.402, 20.726], [2.182, 6.485, 15.296], [5.21, 7.663, 23.316], [5.212, 0.661, 23.317], [1.178, 4.539, 16.649], [1.336, 7.66, 24.815], [9.018, 4.156, 24.855], [5.82, 9.386, 19.059], [10.465, 7.659, 23.34], [10.666, 4.161, 21.194], [10.638, 0.827, 21.103], [0.747, 6.883, 13.133], [1.336, 0.66, 24.814], [9.022, 0.655, 24.856], [5.858, -0.088, 15.841], [9.35, 5.908, 23.045], [3.779, 4.16, 24.852], [5.382, 0.682, 21.093], [3.949, 4.046, 17.463], [0.793, 4.674, 14.416], [6.601, 4.626, 15.739], [4.234, 8.393, 14.787], [4.501, 5.817, 15.872], [5.688, 2.275, 16.66], [0.29, 2.592, 19.077], [4.578, 2.774, 14.715], [6.25, 7.493, 16.203], [6.79, 8.816, 13.482], [7.963, 1.536, 16.179], [7.94, 0.701, 20.938], [8.415, 4.691, 15.824], [3.43, 6.966, 17.59], [10.282, 0.579, 17.384], [9.98, 0.676, 14.313], [9.2, 0.344, 15.957], [2.009, 2.383, 17.28], [1.993, 2.522, 14.738], [1.405, 9.045, 14.714], [8.766, 9.45, 19.277], [2.072, 7.774, 13.809], [8.9, 4.13, 17.404], [5.88, 8.844, 15.133], [0.59, 5.613, 19.054], [5.498, 7.691, 21.112]]}, "notes_on_the_results": {"known_limit": "Where our DFT code holds a lanthanide's 4f shell in the core, it uses pslibrary's PAW files with an added f projector. That projector was set by agreement with VASP, so a repeat in VASP isn't wholly independent. "}, "run_times": ["melt and quench of 2 cells with the learned potential PET-MAD, 64 runs (170 atoms): 4,188 to 8,327 s each on 4 vCPUs (AMD EPYC).", "r²SCAN relaxation in our DFT code, 128 runs (170 atoms): 178 to 1,289 s each on 16 vCPUs (AMD EPYC, Intel Xeon).", "HSE06 single point in our DFT code, 4 runs (170 atoms): 519 to 1,327 s each on 16 vCPUs (AMD EPYC, Intel Xeon)."]}